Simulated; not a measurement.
{"formula": "Sc2CoAgC", "space_group": "P4/mmm", "property": "magnetic moments under pressure", "method": {"name": "r²SCAN, from cells of slightly less and more volume with the shape and atoms relaxed, at 0 K", "program": "dft", "known_error": "In our tests of r²SCAN on three strongly magnetic metals, the net moment's fall with pressure was within 12% of the measured one in two of them, but three times too small in YFe₂, and in 29 crystals whose d ln m/d ln V was 1 or more, another meta-GGA found no magnetic order in half, and typically differed by a factor of two in the rest."}, "notes": ["The remaining notes are on the crystal's structure and ground state.", "r²SCAN puts the magnetic metals Cr, Fe and Co too low in energy beside many of their compounds, so one that has been made can seem unstable, most of all where that element is among its competing phases.", "r²SCAN can give a metal moments that are too large, or that the real one lacks, and can choose the wrong order."], "values": {"log_moment_slope_with_log_volume": 4.12, "hydrostatic_bulk_modulus_GPa": 123}, "structure": {"cell": {"a": 4.618, "c": 3.61}, "sites": [["Sc", "2e", 0, 0.5, 0.5], ["Co", "1a", 0, 0, 0], ["Ag", "1c", 0.5, 0.5, 0], ["C", "1b", 0, 0, 0.5]], "relaxed_in": "r²SCAN", "starting_structure": "a calculated one from the Open Quantum Materials Database"}, "ground_state": {"method": "r²SCAN", "program": "dft", "energy_above_hull_meV_per_atom": 16, "magnetic_order": "antiferromagnetic"}, "notes_on_the_results": {"notes": ["With 2% less and more volume (steps of 0.02 in ln V), and the shape and atoms relaxed, in the same magnetic order, the pressure changes by +2.56 and −2.35 GPa, which is a bulk modulus of 123 GPa. Each 1% of volume changes a by 0.38% and c by 0.24%.", "The integral of the spin density's size, which is 0.25 μB per atom, changes by −8.57% when squeezed and by +7.90% when stretched, so d ln m/d ln V is 4.12."]}, "run_times": {"this_property": ["r²SCAN relaxation in a fixed cell, 5 runs (10 atoms, 576 k-points, spin-polarised, 1 step): 13 to 18 s each on 16 vCPUs (AMD EPYC), summing to 80 s."]}}